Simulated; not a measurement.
{"formula": "RbHg2Br4", "space_group": "P1", "property": "Bader charges", "method": {"name": "r²SCAN+rVV10, with Bader's analysis of the density", "program": "our DFT code", "known_error": "In our tests on over 100 crystals, our DFT code's and VASP's mean charges of an element differed by 0.01 e in the median, and by about 0.3 e at most, in perchlorates, where our DFT code's match a calculation with all the electrons."}, "notes": ["Sites are numbered by element in the order of the structure's list, and are given only where an element's atoms differ by 0.05 e or more.", "A Bader charge is not an oxidation state: in a salt it's usually smaller, and in an alloy it also counts how the atoms share the space.", "Our own script averages the atoms' charges, and gives any maximum of the density on a bond between two like atoms of a non-metal or metalloid to those atoms.", "The values leave out spin–orbit coupling.", "The remaining notes are on the crystal's structure and ground state.", "The gap of a halide in r²SCAN+rVV10 is typically 25 to 35% too narrow, by our tests."], "caution": "The crystal's structure or ground state is in some doubt; see the notes after the results.", "structure": {"cell": {"a": 7.167, "b": 7.85, "c": 9.69, "alpha": 77.89, "beta": 71.13, "gamma": 71.04}, "sites": [["Rb", "1a", 0, 0, 0], ["Rb", "1a", 0.5883, 0.2663, 0.6202], ["Hg", "1a", 0.2306, -0.0964, 0.5282], ["Hg", "1a", 0.5694, 0.6926, 0.1394], ["Hg", "1a", 0.8595, 0.6953, 0.4267], ["Hg", "1a", 0.7701, 0.6063, 0.7094], ["Br", "1a", 0.1797, 0.6659, 0.7533], ["Br", "1a", 0.361, 0.533, 0.3623], ["Br", "1a", 0.5291, -0.0103, 0.3061], ["Br", "1a", 0.558, -0.0751, 0.9052], ["Br", "1a", 0.6336, 0.4134, 0.9531], ["Br", "1a", 0.9764, 0.0311, 0.3543], ["Br", "1a", 0.9653, 0.5706, 0.1686], ["Br", "1a", 1.1147, 0.2123, 0.659]], "relaxed_in": "r²SCAN+rVV10", "starting_structure": "a calculated one from the Alexandria database"}, "values": {"mean_charges_e": {"Rb": 0.86, "Hg": 0.56, "Br": -0.5}, "charges_of_unlike_sites_e": {"Hg1": 0.7, "Hg2": 0.72, "Hg3": 0.44, "Hg4": 0.4, "Br1": -0.48, "Br2": -0.45, "Br3": -0.46, "Br4": -0.52, "Br5": -0.48, "Br6": -0.53, "Br7": -0.44, "Br8": -0.62}, "mean_basin_volumes_Å3": {"Rb": 29.3, "Hg": 26.2, "Br": 38.3}}, "ground_state": {"method": "r²SCAN+rVV10", "program": "our DFT code", "energy_above_hull_meV_per_atom": 65, "magnetic_order": "none"}, "notes_on_the_results": {"notes": ["The basins leave out 3% of the cell, where the density is under 0.001 electrons per bohr³.", "The remaining notes are on the crystal's structure and ground state.", "The crystal's relaxation moved far from the starting structure."]}, "run_times": {"this_property": ["Our DFT code, r²SCAN+rVV10 single point with Bader charges (14 atoms, 96 k-points): 43 s on 16 vCPUs (Intel Xeon)."]}}